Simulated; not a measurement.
{"formula": "Ca8Bi3Sb3", "space_group": "C2", "property": "electric field gradients and quadrupole couplings", "method": {"name": "r²SCAN+rVV10", "program": "dft", "known_error": "In our tests on 74 crystals, 83 quadrupole couplings of various elements lay typically 10% from the measured ones, and within 25% four times in five, though small ones can be far off."}, "notes": ["The gradients are for atoms at rest. Vzz is the tensor's principal value of largest size. A coupling is the size of eQVzz/h, for the isotope's tabulated quadrupole moment Q (Stone, IAEA, INDC(NDS)-0833, 2021, and for Bi arXiv:2503.19488). A site's number counts its element's sites in the structure's order. The gradients are calculated with harder PAW data than usual, which can change the gradients at elements other than Bi by about a tenth.", "Spin–orbit coupling is left out, which can move the gradients at and beside Bi and Sb. In our tests it moved some heavy elements' by next to nothing, and Bi's in Bi₂Se₃ by over half."], "caution": "The crystal's structure or ground state is in some doubt; see the notes after the results.", "values": {"sites": {"Ca1": {"Vzz_1e21_V_per_m2": -0.55, "asymmetry": 0.57, "isotope": "43Ca", "quadrupole_coupling_size_MHz": 0.539, "highest_NQR_line_MHz": 0.112}, "Ca2": {"Vzz_1e21_V_per_m2": -0.7, "asymmetry": 0.47, "isotope": "43Ca", "quadrupole_coupling_size_MHz": 0.695, "highest_NQR_line_MHz": 0.146}, "Ca3": {"Vzz_1e21_V_per_m2": -0.61, "asymmetry": 0.67, "isotope": "43Ca", "quadrupole_coupling_size_MHz": 0.598, "highest_NQR_line_MHz": 0.122}, "Ca4": {"Vzz_1e21_V_per_m2": -0.63, "asymmetry": 0.58, "isotope": "43Ca", "quadrupole_coupling_size_MHz": 0.624, "highest_NQR_line_MHz": 0.129}, "Bi1": {"Vzz_1e21_V_per_m2": -19.8, "asymmetry": 0.35, "Vzz_axis": "at 28° to its shortest bond (to Ca)", "isotope": "209Bi", "quadrupole_coupling_size_MHz": 202, "highest_NQR_line_MHz": 33.4}, "Bi2": {"Vzz_1e21_V_per_m2": 17.7, "asymmetry": 0.58, "Vzz_axis": "towards a neighbouring Ca", "isotope": "209Bi", "quadrupole_coupling_size_MHz": 181, "highest_NQR_line_MHz": 29.3}, "Sb1": {"Vzz_1e21_V_per_m2": -5.87, "asymmetry": 0.7, "isotope": "121Sb", "quadrupole_coupling_size_MHz": 77.1, "highest_NQR_line_MHz": 21.4}, "Sb2": {"Vzz_1e21_V_per_m2": 5.91, "asymmetry": 0.46, "isotope": "121Sb", "quadrupole_coupling_size_MHz": 77.5, "highest_NQR_line_MHz": 22.4}}}, "structure": {"cell": {"a": 13.419, "b": 9.494, "c": 9.485, "beta": 134.61}, "sites": [["Ca", "4c", 0.0762, 0, 0.2574], ["Ca", "4c", 0.0777, 0.6471, 0.4029], ["Ca", "4c", 0.1699, 0.2442, 0.7416], ["Ca", "4c", 0.177, 0.3925, 0.1054], ["Bi", "2a", 0, 0.7001, 0], ["Bi", "4c", 0.249, 0.5681, 0.8769], ["Sb", "2b", 0, 0.9428, 0.5], ["Sb", "4c", 0.1241, 0.3235, 0.3746]], "relaxed_in": "r²SCAN+rVV10", "starting_structure": "a guess, made by putting other elements into another crystal's structure, and relaxing or resizing it with learned potentials"}, "ground_state": {"method": "r²SCAN+rVV10", "program": "dft", "energy_above_hull_meV_per_atom": 15, "magnetic_order": "none"}, "notes_on_the_results": {"notes": ["By Löwdin's projections, Bi1's p orbital along the axis of Vzz holds 1.40 electrons, and the two across it 1.33 each on average; Bi2's p orbital along the axis of Vzz holds 1.32 electrons, and the two across it 1.38 each on average. These counts move charge from anions to cations, so they compare only between sites with like neighbours, and to about 0.03 electron. In our tests an imbalance of under 0.2 electron followed the gradient poorly.", "At Ca1, Ca2, Ca3, Ca4, Sb1 and Sb2, a coarser mesh of k-points may change the gradient by up to a quarter, or by 0.04 × 10²¹ V/m² where it is small.", "The remaining notes are on the crystal's structure and ground state.", "Spin–orbit coupling takes the ground state's density of states at the Fermi level from 0.66 to 0.43 per eV per atom. So large a change may come from a sharp peak, and is then unreliable."]}, "run_times": {"this_property": ["r²SCAN+rVV10 single point with electric field gradients, 2 runs (14 atoms, 800 eV cutoff): 85 s (6×6×6 k-mesh) and 2.7 min (500 k-points) on 16 vCPUs (AMD EPYC).", "r²SCAN+rVV10 single point (14 atoms, 6×6×6 k-mesh): 44 s on 16 vCPUs (AMD EPYC).", "Together these used 77 vCPU-minutes."]}}